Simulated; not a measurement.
{"formula": "Cs3Al2F9", "space_group": "P6_3/mmc", "property": "electronic permittivity and Born charges", "method": {"name": "HSE06 perturbation theory, with the ions held, on the structure from r²SCAN", "program": "dft", "known_error": "In our tests of HSE06 on 19 crystals without moments, the electronic permittivity was typically 2% from the measured one, and at worst 35% too low."}, "notes": ["The indices and the reflectance, at normal incidence, hold well below the gap and above the vibrations, and the polarisability is by Clausius and Mossotti's relation. A single permittivity is a mean over directions, and the single index and the reflectance follow from the mean electronic permittivity. The principal indices are listed lowest first, and the birefringence is their spread.", "Tensors have x along a and y in the plane of a and b, and a Born tensor is that of the atom at its site's listed position, with a row for each direction of the field. An element's sites are numbered in the structure's order.", "The structure's stability wasn't tested in HSE06.", "The remaining notes are on the crystal's structure and ground state.", "The gap of a halide in r²SCAN is typically 25 to 35% too narrow, by our tests."], "values": {"electronic_permittivity": 2.08, "refractive_index": 1.44, "principal_refractive_indices": [1.434, 1.444, 1.444], "birefringence": 0.01, "reflectance_below_the_gap": 0.033, "electronic_polarisability_Å3_per_formula_unit": 15.5, "electronic_permittivity_tensor": [[2.08, 0, 0], [0, 2.08, 0], [0, 0, 2.06]], "born_charges_e": [{"site": "Cs1", "mean": 1.34, "tensor": [[1.35, 0, 0], [0, 1.35, 0], [0, 0, 1.33]]}, {"site": "Cs2", "mean": 1.34, "tensor": [[1.39, 0, 0], [0, 1.39, 0], [0, 0, 1.23]]}, {"site": "Al", "mean": 2.77, "tensor": [[2.73, 0, 0], [0, 2.73, 0], [0, 0, 2.87]]}, {"site": "F1", "mean": -1.06, "tensor": [[-0.93, 0, 0], [0, -1.08, 0], [0, 0, -1.16]]}, {"site": "F2", "mean": -1.07, "tensor": [[-0.98, 0, 0], [0, -1.21, 0.17], [0, 0.18, -1.01]]}]}, "structure": {"cell": {"a": 6.252, "c": 14.503}, "sites": [["Cs", "2c", "1/3", "2/3", 0.25], ["Cs", "4f", "1/3", "2/3", 0.5645], ["Al", "4e", 0, 0, 0.1562], ["F", "6h", 0.874, 0.748, 0.25], ["F", "12k", 0.1415, 0.283, 0.0992]], "relaxed_in": "r²SCAN", "starting_structure": "a measured one from the Crystallography Open Database"}, "ground_state": {"method": "r²SCAN", "program": "dft", "energy_above_hull_meV_per_atom": 0, "magnetic_order": "none"}, "run_times": {"this_property": ["HSE06 single point (28 atoms, 9 k-points): 8 s on 16 vCPUs (AMD EPYC).", "HSE06 DFPT permittivity and Born charges with their ground state (28 atoms, 9 k-points, further k-points of its own for the field's response): 55 s on 32 vCPUs (Intel Xeon).", "Together these used 31 vCPU-minutes."]}}